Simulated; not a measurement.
{"formula": "YSF", "space_group": "P4/nmm", "property": "point defect", "of": {"defect": "Zr on Y's site"}, "method": {"name": "HSE06 supercell at one k-point, with the atoms held where r²SCAN left them after a search in PBEsol, and corrected for its size", "program": "VASP 6.6.1, with our DFT code for the band gap and the permittivities, and pydefect 0.10.1 for the correction", "known_error": "Twenty donors' levels were 0.13 eV from measured ones on average, but the eight deeper than 0.1 eV were 0.3 off and the worst 1.2."}, "notes": ["Charges from +1 to −1 were calculated, in a supercell of 48 atoms whose images lie 10.2 Å apart. There, at one mean-value k-point, away from Γ, VASP relaxed ten defect structures with PBEsol, and then, with r²SCAN, the best at each charge that the defect held. A relaxation stops, often at its first step in the second functional, once it is predicted to gain under 4 meV more in the first or 8 meV in the second, and that gain is counted. One that runs out of steps may have up to 50 meV left. The size correction (after Kumagai and Oba) uses a static permittivity of 14.4 to 16.1 by axis.", "Only the nearest neighbours are listed, so longer bonds may be left out.", "A shallow level's depth isn't the hybrid's own, since the model takes its mass and permittivity from the study in r²SCAN.", "The remaining notes are on the crystal's structure and ground state.", "The gap in r²SCAN is typically 20 to 30% too narrow, by our tests."], "caution": "Some of these results are doubtful; see the notes after them.", "values": {"host_band_gap_eV": 2.28, "stable_charges": [1, 0], "further_charges_may_be_stable": true, "transition_levels": [{"charges": "+1/0", "above_valence_band_eV": 2.26, "below_conduction_band_eV": 0.02, "kind": "shallow donor"}]}, "structure": {"origin_choice": 2, "cell": {"a": 3.777, "c": 6.822}, "sites": [["Y", "2c", 0.25, 0.25, 0.227], ["S", "2c", 0.25, 0.25, 0.6457], ["F", "2a", 0.75, 0.25, 0]], "relaxed_in": "r²SCAN", "starting_structure": "a calculated one from the Materials Project"}, "ground_state": {"method": "r²SCAN", "program": "our DFT code", "energy_above_hull_meV_per_atom": 0, "magnetic_order": "none"}, "notes_on_the_results": {"notes": ["VASP then ran HSE06 on three of the defect's structures and on the perfect cell, with the atoms held. Those are the states that were stable in r²SCAN or might become so, with any other spin that lay lowest in PBEsol but that neither of the two could hold, and the hybrid hasn't tested any other charge. The valence-band top is the perfect cell's highest level, moved by r²SCAN's step from its k-point to the true top, and the gap of 2.3 eV is HSE06's by our DFT code.", "As the Fermi level rises through the gap, the defect's charge goes from +1 to 0. (+1/0) is shallow: no deeper state of its electron was found, and a hydrogen-like model with a calculated band mass of 0.41 free-electron masses binds it by roughly 0.023 eV. No negative state was found to be stable in the gap (but no starting structure put a second electron into the first one's distortion).", "Counting from the valence-band top, the study from r²SCAN's energies, in the same gap, has (+1/0) at 2.17 eV. That study's energy at a charge of 0 isn't plain r²SCAN's, whose self-interaction tends to spread a carrier. The trapped electron's energy is taken from its orbital, as calculated in the same structure without that carrier.", "At a charge of +1, it has 4 F at 2.40 Å and 5 S at 2.68 to 2.73 Å, where Y had 4 F at 2.44 Å and 5 S at 2.81 to 2.86 Å.", "Where Zr has a partly filled d or f shell, its levels are less sure, since its structures and spins come from semilocal functionals, and a hybrid too can misplace such a shell. At a charge of −1 the extra electrons spread widely from each of the search's usual starting structures that settled in PBEsol, whose conduction band lies too low. So four distorted starting structures were relaxed again at a k-point where that band lies 0.84 eV higher. None gave a settled structure with those electrons localised in the gap. A DX centre isn't ruled out.", "The remaining notes are on the crystal's structure and ground state.", "Only estimates put some other structures of this formula higher, so one may still be lower. They rest partly on a stored DFT result in our DFT code's r²SCAN, and partly on a structure that a learned potential relaxed, and DFT didn't."]}, "run_times": {"this_property": ["Our DFT code, r²SCAN single point (6 atoms, 100 k-points): 4 s on 4 vCPUs (AMD EPYC).", "Our DFT code, HSE06 single point (6 atoms, 108 k-points): 10 s on 16 vCPUs (AMD EPYC).", "Our DFT code, r²SCAN single point with band energies (6 atoms, 216 k-points, bands at 4 k-points): 6 s on 4 vCPUs (AMD EPYC).", "Our DFT code, r²SCAN DFPT Γ-point phonons, permittivity and Born charges with their ground state (6 atoms, 150 k-points, further k-points of its own for the field's response): 30 s on 4 vCPUs (AMD EPYC).", "pydefect, finite-size charge corrections, 16 runs: 2 to 3 s each on 4 vCPUs, summing to 41 s.", "Its runs, timed or not, include those on the perfect crystal, and the semilocal search for the defect's structures."]}}